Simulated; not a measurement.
{"formula": "Mn3Fe2Ge3O12", "space_group": "Ia-3d", "property": "band gap and magnetic moments under pressure", "method": {"name": "r²SCAN+U (U = 1.7 eV on Mn and 2.5 eV on Fe), from cells of slightly less and more volume with the shape and atoms relaxed, at 0 K", "program": "dft", "known_error": "In our tests of r²SCAN on nine mostly stiff crystals without moments, the gap's dE/d ln V was on average 1.0 eV from the measured one and its dE/dP 7 meV per GPa, though a soft crystal's error per GPa can be many times that, and those tests say nothing of a magnet's slopes."}, "notes": ["The remaining notes are on the crystal's structure and ground state.", "In our tests on oxides, the gap in r²SCAN with a U missed measured ones by 0.5 eV on average, and was about as often too wide as too narrow.", "r²SCAN+U can choose the wrong magnetic order, or give one to a crystal that really has none."], "caution": "Some of these results are doubtful; see the notes after them.", "values": {"gap_slope_with_pressure_meV_per_GPa": -7.8, "gap_slope_with_log_volume_eV": 1.13, "least_direct_gap_slope_with_log_volume_eV": 0.76, "log_moment_slope_with_log_volume": 0.12, "hydrostatic_bulk_modulus_GPa": 146}, "structure": {"cell": {"a": 12.104}, "sites": [["Mn", "24c", 0.125, 0, 0.25], ["Fe", "16a", 0, 0, 0], ["Ge", "24d", 0.375, 0, 0.25], ["O", "96h", 0.0304, 0.0544, 0.6539]], "relaxed_in": "r²SCAN+U (U = 1.7 eV on Mn and 2.5 eV on Fe)", "starting_structure": "a measured one from the Crystallography Open Database"}, "ground_state": {"method": "r²SCAN+U", "program": "dft", "energy_above_hull_meV_per_atom": 16, "band_gap_eV": 2.31, "magnetic_order": "ferrimagnetic"}, "notes_on_the_results": {"notes": ["With 2% less and more volume (steps of 0.02 in ln V), and the shape and atoms relaxed, in the same magnetic order, the pressure changes by +3.05 and −2.77 GPa, which is a bulk modulus of 146 GPa.", "The r²SCAN+U gap changes by −24 meV when squeezed and by +21 meV when stretched, so dE/d ln V is 1.13 eV and dE/dP is −7.8 meV per GPa.", "The least direct gap changes by −17 meV when squeezed and by +14 meV when stretched, so its dE/d ln V is 0.76 eV and its dE/dP is −5.2 meV per GPa.", "The integral of the spin density's size, which is 1.20 μB per atom, changes by −0.24% when squeezed and by +0.23% when stretched, so d ln m/d ln V is 0.12. The net moment doesn't change.", "A slope of under 1 eV in the volume is within the method's error, so even its sign is unsure."]}, "run_times": {"this_property": ["r²SCAN+U relaxation in a fixed cell, 3 runs (80 atoms, 4×4×4 k-mesh, spin-polarised): from 38 s (2 steps) to 95 s (4 steps) on 16 vCPUs (AMD EPYC), summing to 3.6 min.", "r²SCAN+U single point with band energies, 4 runs (80 atoms, 4×4×4 k-mesh, bands at 18 k-points, spin-polarised): 71 to 86 s each on 16 vCPUs (AMD EPYC), summing to 5.5 min.", "Together these used 2.4 vCPU-hours."]}}